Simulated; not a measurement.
{"formula": "RbWF6", "space_group": "P-1", "property": "relaxed structure and formation energy", "method": {"name": "r²SCAN+U (U = 3 eV on W)", "program": "dft", "known_error": "On oxides and halides with a U in our tests, it missed measured formation enthalpies by 0.03 eV per atom and volumes by 1% on average. Its competing phases and elements may have used any of our builds. Put on one zero, their energies agreed within 0.13 meV per atom in nine of ten, but about one magnetic run in fifty ended in another state."}, "notes": ["A learned potential took the relaxation's first steps, and DFT finished it. No distortion of lower symmetry was looked for, except any that an order of spins or orbitals brings, so the crystal may be unstable against one.", "The values with spin–orbit coupling rest on a further run, with no atom moved and the spins started along c. All the others leave it out.", "The hull is built from a list of measured and predicted phases of these elements, in the same method. Most of those were relaxed by a learned potential and then loosely by DFT, which in a few left the potential's cell as it was.", "The energies of the metals with a U, and of O₂, F₂ and Cl₂, each have a shift that is fitted to measured formation enthalpies.", "In our tests on fluorides of Cr and Co, the method favoured the metal's higher valence by about 0.2 eV per metal atom, which bears on the energy above the hull.", "A label such as F1 counts that element's sites, in the structure's order.", "The formation energy is relative to bcc Rb, W's fitted energy and F₂'s fitted energy.", "The formation energy isn't corrected for spin–orbit coupling.", "The gap in r²SCAN+U may be too narrow, but a U on Mo or W can also open a gap in a crystal that is really a metal.", "The magnetic orders were compared without spin–orbit coupling, which is strong on W, and can change which is lowest.", "r²SCAN+U can choose the wrong magnetic order, or give one to a crystal that really has none.", "A U can give moments to a compound with one d electron that really has none, as it does the metal SrVO₃, and VO₂, whose ions really pair.", "With a U, an order of the d orbitals can distort a crystal far more than it really does."], "caution": "Some of these results are doubtful; see the notes after them.", "structure": {"cell": {"a": 4.941, "b": 5.145, "c": 5.175, "alpha": 96.52, "beta": 96.18, "gamma": 97.03}, "sites": [["Rb", "1a", 0, 0, 0], ["W", "1h", 0.5, 0.5, 0.5], ["F", "2i", 0.1877, 0.5821, 0.2939], ["F", "2i", 0.3023, 0.1866, 0.5811], ["F", "2i", 0.4348, 0.7099, 0.8113]], "relaxed_in": "r²SCAN+U (U = 3 eV on W)", "before_relaxation": {"source": "a calculated one, made by putting other elements into a structure from the Materials Project or the Crystallography Open Database and relaxing it with the learned potential PET-OMat", "space_group": "R-3", "cell": {"a": 7.829, "c": 8.102}, "sites": [["Rb", "3a", 0, 0, 0], ["W", "3b", 0, 0, 0.5], ["F", "18f", 0.0654, 0.2237, 0.6428]]}}, "values": {"formation_energy_eV_per_atom": -2.958, "energy_above_hull_meV_per_atom": 0, "band_gap_eV": 2.0, "gap_is_direct": false, "least_direct_gap_eV": 2.04, "density_g_per_cm3": 4.94, "volume_Å3_per_atom": 16.09, "magnetic_order": "ferromagnetic", "kind_of_order_is_decided_in_this_method": false, "net_moment_μB_per_formula_unit": 1.0, "band_gap_with_spin_orbit_eV": 1.96, "dimensions_of_bonding": 3, "is_polar": false, "nearest_neighbours_Å": {"W–F": 1.89, "Rb–F": 2.94}, "neighbours": {"Rb": "12 F at 2.94 to 3.20 Å [RbF₁₂ cuboctahedron]", "W": "6 F (2 at 1.89, 2 at 1.90 and 2 at 1.91 Å) [WF₆ octahedron, angles 86 to 94°]", "F1": "1 W at 1.90 Å and 2 Rb at 2.95 and 3.18 Å", "F2": "1 W at 1.89 Å and 2 Rb at 2.94 and 3.20 Å", "F3": "1 W at 1.91 Å and 2 Rb at 2.95 and 3.01 Å"}, "shortest_distances_of_other_pairs_Å": {"Rb–W": 3.87}, "lowest_mixture_of_other_formulas": [{"formula": "RbWF7", "space_group": "Pa-3", "share_of_atoms": 0.562, "formation_energy_eV_per_atom": -2.954, "structure_is_by_analogy": true}, {"formula": "Rb2WF7", "space_group": "Pmmn", "share_of_atoms": 0.312, "formation_energy_eV_per_atom": -3.007, "structure_is_by_analogy": true}, {"formula": "WF3", "space_group": "R-3c", "share_of_atoms": 0.125, "formation_energy_eV_per_atom": -2.493, "structure_is_from": "our own calculations"}], "energy_above_that_mixture_meV_per_atom": -45}, "measured": ["Measured on RbWF6 (phase not stated): formation enthalpy -2236 kJ/mol (single crystal).", "Measured on RbWF6 (phase not stated): formation enthalpy -2236 kJ/mol, or -2.897 eV/atom (single crystal)."], "notes_on_the_results": {"notes": ["Another state ties with parallel spins, which are shown by convention.", "The lowest orders that were compared lie within 1 meV per magnetic atom of each other, so in this method the crystal would order only below about 10 K, if at all, unless other pairs of spins couple more strongly.", "The crystal's relaxation began in space group R-3 with 8 atoms in the primitive cell, and didn't keep that symmetry.", "No other structure of this formula was found to lie lower.", "The magnetic order is undecided, since the lowest states are too close to rank with confidence.", "The gap depends on the order: in r²SCAN+U and on the same k-points, another state, with opposed spins and no net moment, has a gap that is 0.09 eV wider.", "Occupations of the d shells' natural orbitals, out of 1 for each spin, with U = 3 eV on W: W, majority 0.97, 0.32 × 2, 0.25, 0.24 and minority 0.31 × 2, 0.23 × 2, 0.19.", "The electrons with a U may settle in several states, and this is the lowest that a search found in this cell. The orbitals with a U have less symmetry than the starting structure, and the atoms were free to follow.", "The band gap is indirect, from the zone-boundary point k = (0, 0.5, 0) to the zone-boundary point k = (0.5, −0.5, 0). Both edges of the gap belong to the majority spin. The least direct gap within one spin lies at the zone-boundary point k = (0.5, −0.5, 0). Here k is in the reciprocal axes of the conventional cell."]}, "run_times": {"relaxation_and_ground_state": ["The learned potential PET-MAD, first guess at the structure, which DFT may not use (8 atoms): 11 s on 4 vCPUs (Intel Xeon).", "r²SCAN+U single point, 13 runs (8 atoms): from 9 s (90 k-points, light settings) to 30 s (80 k-points, spin-polarised) on 4 vCPUs (Intel Xeon), summing to 3.6 min.", "r²SCAN+U single point, 8 runs (16 atoms, spin-polarised): from 7 s to 29 s (both of those: 48 k-points, light settings) on 16 vCPUs (Intel Xeon), summing to 1.8 min.", "r²SCAN+U search for the lowest filling of the orbitals, 3 runs (8 atoms, 3×3×3 k-mesh, spin-polarised, light settings): 20 s to 5.2 min each on 4 vCPUs (Intel Xeon), summing to 7.5 min.", "r²SCAN+U relaxation, 4 runs (8 atoms, spin-polarised): from 18 s (90 k-points, 5 steps) to 50 s (81 k-points, 17 steps) on 16 vCPUs (Intel Xeon), summing to 2.1 min.", "r²SCAN+U single point with band energies, 2 runs (8 atoms, 320 k-points, spin-polarised): 16 s (bands at 222 k-points) and 17 s (bands at 14 k-points) on 16 vCPUs (Intel Xeon).", "r²SCAN+U single point with band energies (8 atoms, 48 k-points, bands at 17 k-points, spin-polarised): 13 s on 4 vCPUs (Intel Xeon).", "r²SCAN+U+SOC single point with band energies (8 atoms, 48 k-points, bands at 17 k-points): 12 s on 16 vCPUs (Intel Xeon).", "Together these used 2.0 vCPU-hours."]}}